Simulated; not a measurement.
{"formula": "CuInS2", "space_group": "I-42d", "property": "point defect", "of": {"defect": "interstitial In"}, "method": {"name": "HSE06 supercell at one k-point, with the atoms held where r²SCAN left them after a search in PBEsol, and corrected for its size", "program": "VASP 6.6.1, with our DFT code for the band gap and the permittivities, and pydefect 0.10.1 for the correction", "known_error": "This sort of defect wasn't checked systematically, but donors' levels deeper than 0.1 eV were 0.3 eV from measured ones on average, and anion vacancies' 0.5 eV."}, "notes": ["Charges from +3 to −1 were calculated, in a supercell of 48 atoms whose images lie 10.4 Å apart. There, at one mean-value k-point, away from Γ, VASP relaxed 13 defect structures with PBEsol, and then, with r²SCAN, the best at each charge that the defect held. A relaxation stops, often at its first step in the second functional, once it is predicted to gain under 4 meV more in the first or 8 meV in the second, and that gain is counted. One that runs out of steps may have up to 50 meV left. The size correction (after Kumagai and Oba) uses a static permittivity of 11.0 to 11.5 by axis, from our DFT code's perturbation theory with r²SCAN. That functional gives this crystal a direct gap of only 0.36 eV, so the permittivity is a rough one, from a coarse k-mesh that avoids the points of high symmetry.", "Each charge's spin was chosen in PBEsol, at a k-point that splits degenerate levels, so a higher one may be the true one. Only its likeliest places were calculated, so a lower one may have been missed. Only the nearest neighbours are listed, so longer bonds may be left out.", "A shallow level's depth isn't the hybrid's own, since the model takes its mass and permittivity from the study in r²SCAN.", "The remaining notes are on the crystal's structure and ground state.", "r²SCAN puts Cu's and Ag's filled d levels too high, so such a compound's gap is typically 0.6 to 1.1 eV too narrow, and can close."], "values": {"host_band_gap_eV": 1.19}, "structure": {"cell": {"a": 5.522, "c": 11.131}, "sites": [["Cu", "4a", 0, 0, 0], ["In", "4b", 0, 0, 0.5], ["S", "8d", 0.2217, 0.25, 0.125]], "relaxed_in": "r²SCAN", "starting_structure": "a measured one from the Crystallography Open Database"}, "ground_state": {"method": "r²SCAN", "program": "our DFT code", "energy_above_hull_meV_per_atom": 0, "magnetic_order": "none"}, "notes_on_the_results": {"notes": ["VASP then ran HSE06 on five of the defect's structures and on the perfect cell, with the atoms held. Those are the states that were stable in r²SCAN or might become so, and the hybrid hasn't tested any other charge. The valence-band top is the perfect cell's highest level, moved by r²SCAN's step from its k-point to the true top, and the gap of 1.2 eV is HSE06's by our DFT code.", "As the Fermi level rises through the gap, the defect's charge goes from +2 to +1, then 0. (+2/+1) lies 0.74 eV above the valence-band top and 0.46 eV below the conduction-band bottom. (+1/0) is shallow: no deeper state of its electron was found, and a hydrogen-like model with a calculated band mass of 0.12 free-electron masses binds it by roughly 0.013 eV. No negative state was found to be stable in the gap (though the crossing (+1/−1) lies only 0.16 eV inside the conduction band).", "Counting from the valence-band top, the study from r²SCAN's energies, in the same gap, has (+2/+1) at 0.74 eV; (+1/0) shallow, about 0.013 eV from the conduction-band bottom by a hydrogen-like model.", "At a charge of +2, with one unpaired electron and 34% of the atoms' spin on one In, it has 3 S at 2.45 to 2.87 Å and 2 Cu at 2.56 to 2.62 Å, and one Cu atom has moved 1.0 Å away from it. At a charge of +1, it has 2 S at 2.46 to 2.93 Å, 1 Cu at 2.57 Å and 1 In at 2.77 Å, and one In atom has moved 1.1 Å away from it."]}, "run_times": {"this_property": ["Our DFT code, r²SCAN single point (8 atoms, 75 k-points): 6 s on 4 vCPUs (AMD EPYC).", "Our DFT code, HSE06 single point (8 atoms, 5×5×5 k-mesh): 32 s on 16 vCPUs (AMD EPYC).", "Our DFT code, r²SCAN single point with band energies (8 atoms, 147 k-points, bands at 4 k-points): 9 s on 4 vCPUs (AMD EPYC).", "Our DFT code, r²SCAN DFPT permittivity and Born charges with their ground state (8 atoms, 75 k-points): 8.7 min on 4 vCPUs (AMD EPYC).", "Our DFT code, r²SCAN DFPT Γ-point phonons with their ground state (8 atoms, 75 k-points): 4.8 min on 16 vCPUs (AMD EPYC).", "pydefect, finite-size charge corrections, 19 runs: 2 to 3 s each on 4 vCPUs, summing to 39 s.", "Its runs, timed or not, include those on the perfect crystal, and the semilocal search for the defect's structures."]}}